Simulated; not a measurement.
{"formula": "Li2CaNbF8", "space_group": "I-4", "property": "Bader charges", "method": {"name": "r²SCAN, with Bader's analysis of the density", "program": "our DFT code", "known_error": "In our tests on over 100 crystals, our DFT code's and VASP's mean charges of an element differed by 0.01 e in the median, and by about 0.3 e at most, in perchlorates, where our DFT code's match a calculation with all the electrons."}, "notes": ["A Bader charge is not an oxidation state: in a salt it's usually smaller, and in an alloy it also counts how the atoms share the space.", "Our own script averages the atoms' charges, and gives any maximum of the density on a bond between two like atoms of a non-metal or metalloid to those atoms.", "The remaining notes are on the crystal's structure and ground state.", "r²SCAN can choose the wrong magnetic order, or give one to a crystal that really has none."], "caution": "The crystal's structure or ground state is in some doubt; see the notes after the results.", "values": {"mean_charges_e": {"Li": 0.92, "Ca": 1.7, "Nb": 2.74, "F": -0.78}, "mean_basin_volumes_Å3": {"Li": 3.1, "Ca": 10.9, "Nb": 9.8, "F": 13.4}}, "structure": {"cell": {"a": 5.092, "c": 10.363}, "sites": [["Li", "2a", 0, 0, 0], ["Li", "2c", 0, 0.5, 0.25], ["Ca", "2b", 0, 0, 0.5], ["Nb", "2d", 0, 0.5, 0.75], ["F", "8g", 0.1415, 0.2923, 0.9093], ["F", "8g", 0.1846, 0.7826, 0.3234]], "relaxed_in": "r²SCAN", "starting_structure": "a calculated one from the Open Quantum Materials Database"}, "ground_state": {"method": "r²SCAN", "program": "our DFT code", "energy_above_hull_meV_per_atom": 0, "magnetic_order": "ferromagnetic", "kind_of_order_is_decided_in_this_method": false}, "notes_on_the_results": {"notes": ["The remaining notes are on the crystal's structure and ground state.", "The magnetic order is undecided, since the lowest states are too close to rank with confidence.", "The gap depends on the order: in r²SCAN and on the same k-points, another state, with opposed spins and no net moment, has a gap that is 0.09 eV wider.", "Without a U, the gap in r²SCAN of a compound with moments on an open d shell can be several times too narrow."]}, "run_times": {"this_property": ["Our DFT code, r²SCAN single point with Bader charges (12 atoms, 288 k-points, spin-polarised): 77 s on 4 vCPUs (Intel Xeon)."]}}